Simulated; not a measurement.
{"formula": "LaCu2Al3", "space_group": "Cmcm", "property": "Bader charges", "method": {"name": "r²SCAN, with Bader's analysis of the density", "program": "our DFT code", "known_error": "In our tests on over 100 crystals, our DFT code's and VASP's mean charges of an element differed by 0.01 e in the median, and by about 0.3 e at most, in perchlorates, where our DFT code's match a calculation with all the electrons."}, "notes": ["Sites are numbered by element in the order of the structure's list, and are given only where an element's atoms differ by 0.05 e or more.", "A Bader charge is not an oxidation state: in a salt it's usually smaller, and in an alloy it also counts how the atoms share the space.", "Our own script averages the atoms' charges, and gives any maximum of the density on a bond between two like atoms of a non-metal or metalloid to those atoms.", "Electrons between the atoms, as in an electride, count as an atom's unless the density has a maximum there."], "values": {"mean_charges_e": {"La": 1.22, "Cu": -1.56, "Al": 0.63}, "charges_of_unlike_sites_e": {"Al1": 0.59, "Al2": 0.65}, "mean_basin_volumes_Å3": {"La": 24.3, "Cu": 20.3, "Al": 14.1}}, "structure": {"cell": {"a": 10.465, "b": 8.061, "c": 5.078}, "sites": [["La", "4c", 0, 0.1643, 0.25], ["Cu", "8e", 0.2979, 0, 0], ["Al", "4c", 0, 0.5681, 0.25], ["Al", "8g", 0.1946, 0.777, 0.25]], "relaxed_in": "r²SCAN", "starting_structure": "a calculated one from the Alexandria database"}, "ground_state": {"method": "r²SCAN", "program": "our DFT code", "energy_above_hull_meV_per_atom": 47, "magnetic_order": "none"}, "notes_on_the_results": {"notes": ["The remaining notes are on the crystal's structure and ground state.", "The crystal lies 47 meV per atom above another structure of this formula, one built by analogy with a form of TbCu₂Al₃, in space group P6/mmm."]}, "run_times": {"this_property": ["Our DFT code, r²SCAN single point with Bader charges (12 atoms, 432 k-points): 9 s on 16 vCPUs (AMD EPYC)."]}}